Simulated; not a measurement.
{"formula": "Hf2Pd3Pt", "space_group": "P4mm", "property": "Bader charges", "method": {"name": "r²SCAN, with Bader's analysis of the density", "program": "our DFT code", "known_error": "In our tests on over 100 crystals, our DFT code's and VASP's mean charges of an element differed by 0.01 e in the median, and by about 0.3 e at most, in perchlorates, where our DFT code's match a calculation with all the electrons."}, "notes": ["Sites are numbered by element in the order of the structure's list, and are given only where an element's atoms differ by 0.05 e or more.", "A Bader charge is not an oxidation state: in a salt it's usually smaller, and in an alloy it also counts how the atoms share the space.", "Our own script averages the atoms' charges, and gives any maximum of the density on a bond between two like atoms of a non-metal or metalloid to those atoms.", "Electrons between the atoms, as in an electride, count as an atom's unless the density has a maximum there.", "The values leave out spin–orbit coupling."], "values": {"mean_charges_e": {"Hf": 1.83, "Pd": -0.82, "Pt": -1.2}, "charges_of_unlike_sites_e": {"Hf1": 1.86, "Hf2": 1.79, "Pd1": -0.79, "Pd2": -0.86, "Pd3": -0.8}, "mean_basin_volumes_Å3": {"Hf": 12.6, "Pd": 18.5, "Pt": 20.8}}, "structure": {"cell": {"a": 3.415, "c": 8.707}, "sites": [["Hf", "1a", 0, 0, 0], ["Hf", "1b", 0.5, 0.5, 0.4964], ["Pd", "1a", 0, 0, 0.3382], ["Pd", "1a", 0, 0, 0.6582], ["Pd", "1b", 0.5, 0.5, 0.8312], ["Pt", "1b", 0.5, 0.5, 0.1551]], "relaxed_in": "r²SCAN", "starting_structure": "a calculated one from the Open Quantum Materials Database"}, "ground_state": {"method": "r²SCAN", "program": "our DFT code", "energy_above_hull_meV_per_atom": 86, "magnetic_order": "none"}, "run_times": {"this_property": ["Our DFT code, r²SCAN single point with Bader charges (6 atoms, 800 k-points): 35 s on 4 vCPUs (Intel Xeon)."]}}